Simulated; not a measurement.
{"formula": "LaOsRhB2", "space_group": "F222", "property": "orbital make-up of the electronic states", "method": {"name": "r²SCAN, with Löwdin's projections of the states", "program": "our DFT code", "known_error": "In our tests on 61 crystals, our DFT code and VASP agreed within 0.05 eV on a centre and 1 point on a share nine times in ten, but another choice of orbitals often changes a share by 10 to 60% of itself, and typically moves a centre by 0.1 eV, or by 0.3 for an early metal's d and 0.7 for a metal's p."}, "notes": ["Our DFT code projects the states on free atoms' orbitals, made orthogonal by Löwdin's method, and our own script averages over energy, so counts and shares are approximate.", "A shell's centre is the mean energy of the middle 80% of its filled states, over all its element's atoms, and its marks are the means around their 10% and 90% points. Its count includes its share of the bonds, so a formally empty shell has one too.", "Energies are from the Fermi level, and states are counted down to −12 eV, or −17 for La 5d and B 2p. A shell may have gaps between its marks, so its centre is a mean and needn't be a level. Weight in a distant band can pull a mark far out, and the centre too.", "Densities of states are of both spins, and are converged to about 5%, except beside narrow peaks and in dips. Those at the Fermi level are averaged over about 0.1 eV, so beside a steep edge they take in its tail.", "The rest of the states lies in shells that aren't named, such as most elements' outer s, or in no orbital, as between the atoms. Most metals' empty p shells aren't projected on, so their neighbours' counts and shares take in part of that weight.", "The d shell of La is wide enough to take in part of the neighbours' states, so its weight in the filled states and at the Fermi level can be too high.", "The f shell of La is empty in the free atom, so its count is mixed in from other states, and its weight in the filled states and at the Fermi level depends much on the projection.", "These states are calculated without spin–orbit coupling, which would split Os 5d."], "values": {"filled_shells": {"La 5d": {"electrons_per_atom": 1.9, "centre_eV": -3.17, "lower_mark_eV": -7.6, "upper_mark_eV": -0.7}, "La 4f": {"electrons_per_atom": 0.2, "centre_eV": -2.2, "lower_mark_eV": -5.4, "upper_mark_eV": -0.5}, "Os 5d": {"electrons_per_atom": 6.9, "centre_eV": -3.29, "lower_mark_eV": -6.6, "upper_mark_eV": -1.3}, "Rh 4d": {"electrons_per_atom": 8.1, "centre_eV": -3.27, "lower_mark_eV": -5.9, "upper_mark_eV": -1.5}, "B 2p": {"electrons_per_atom": 2.4, "centre_eV": -3.73, "lower_mark_eV": -5.9, "upper_mark_eV": -1.3}}, "states_at_the_fermi_level_per_eV_per_atom": 0.25, "mean_states_per_eV_per_atom_in_ranges_from_the_fermi_level": {"−1.5 to 0 eV": 0.43, "−0.3 to 0 eV": 0.25, "0 to 0.3 eV": 0.22, "0 to 1.5 eV": 0.44}, "shares_at_the_fermi_level_percent": {"La 5d": 27, "B 2p": 22, "Os 5d": 21, "Rh 4d": 18, "La 4f": 4, "the rest": 9}, "states_at_the_fermi_level_per_eV_per_atom_of_its_element": {"La 5d": 0.33, "La 4f": 0.05, "Os 5d": 0.26, "Rh 4d": 0.22, "B 2p": 0.13}}, "structure": {"cell": {"a": 6.344, "b": 9.274, "c": 10.413}, "sites": [["La", "4a", 0, 0, 0], ["La", "4c", 0.25, 0.25, 0.25], ["Os", "8g", 0, 0, 0.3647], ["Rh", "8h", 0.25, 0.25, 0.617], ["B", "8f", 0, 0.3307, 0], ["B", "8i", 0.25, 0.5643, 0.25]], "relaxed_in": "r²SCAN", "starting_structure": "a calculated one from the Open Quantum Materials Database"}, "ground_state": {"method": "r²SCAN", "program": "our DFT code", "energy_above_hull_meV_per_atom": 0, "magnetic_order": "none"}, "notes_on_the_results": {"notes": ["Within 1.5 eV of the Fermi level the density of states, per eV and atom and averaged over about 0.1 eV, is highest (0.94) at −1.45 eV. Within 1.5 eV of the Fermi level it is lowest (0.22) at +0.15 eV."]}, "run_times": {"this_property": ["Our DFT code, r²SCAN single point with density of states (10 atoms, 8×8×8 k-mesh, 14×14×14 k-mesh for the density of states): 96 s on 16 vCPUs (Intel Xeon)."]}}